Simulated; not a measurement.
{"formula": "LaNb2O6", "space_group": "C2/m", "property": "plasma frequency and Fermi velocity", "method": {"name": "r²SCAN", "program": "The DFT code and BoltzTraP2 26.3.1", "known_error": "In our tests on 28 metals, its plasma frequencies missed the measured ones by 13% in the median and were mostly too high, most of all in the magnets Fe and FeSn, at 1.7 and 2.6 times the measured."}, "notes": ["BoltzTraP2 interpolated the bands from 1214 irreducible k-points. The sums over the Fermi surface are at 300 K, without spin–orbit coupling. The plasma frequency is Drude's, unscreened. All electrons are taken to have one mean free path λ, which isn't calculated. Correlations that make electrons heavier are left out."], "caution": "Some of these results are doubtful; see the notes after them.", "values": {"plasma_frequency_eV": 2.19, "rms_fermi_velocity_1e5_m_per_s": 5.79, "resistivity_times_mean_free_path_1e-16_ohm_m2": 60.1, "lowest_plasma_frequency_eV": 0.09, "highest_plasma_frequency_eV": 3.73, "resistivity_times_mean_free_path_along_best_axis_1e-16_ohm_m2": 20.7, "resistivity_times_mean_free_path_along_worst_axis_1e-16_ohm_m2": null}, "structure": {"cell": {"a": 9.614, "b": 4.064, "c": 7.246, "beta": 115.12}, "sites": [["La", "2a", 0, 0, 0], ["Nb", "4i", 0.1837, 0, 0.5978], ["O", "4i", 0.0121, 0, 0.679], ["O", "4i", 0.3042, 0, 0.4044], ["O", "4i", 0.3432, 0, 0.8624]], "relaxed_in": "r²SCAN", "starting_structure": "a calculated one from the Alexandria database"}, "ground_state": {"method": "r²SCAN", "program": "dft", "energy_above_hull_meV_per_atom": 70, "magnetic_order": "none"}, "notes_on_the_results": {"notes": ["The plasma frequency is 3.73 eV along b, 0.65 along a and 0.09 normal to the ab plane, with a root mean square of 2.19. On their own k-mesh, these sums have 0.078 states per eV and atom at the Fermi level.", "The resistivity times λ is 20.7 × 10⁻¹⁶ Ω m² along b, 641 along a and 30000 normal to the ab plane, with a harmonic mean of 60.1. A product of over 999 isn't given as a value, since it is only rough, and the k-mesh's noise can make it far too low.", "A plasma frequency under 0.2 eV may be mostly the k-mesh's noise.", "Its free electrons move almost only along one direction. Such a metal often opens a gap by a Peierls distortion, which needs a larger cell or less symmetry than the relaxation allows."]}, "run_times": {"this_property": ["r²SCAN single point with band energies, 5 runs (9 atoms, 400 k-points): from 9 s (bands at 418 k-points) to 19 s (bands at 1,214 k-points) on 16 vCPUs (AMD EPYC), summing to 62 s.", "BoltzTraP2, band interpolation and Boltzmann transport, 3 runs (9 atoms, 2 bands): from 2 s (164 irreducible k-points) to 5 s (1,214 irreducible k-points) on 4 vCPUs (AMD EPYC), summing to 9 s.", "Together these used 17 vCPU-minutes."]}}